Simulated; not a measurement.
{"material": "amorphous Ga₀.₈Hf₀.₂O₁.₆ on monolayer WSe₂", "family": "amorphous insulators on monolayer channels", "design": {"channel": "WSe2", "host": "Ga", "guest": "Hf", "share": 0.2, "nitrogen": 0}, "what": "one periodic stack of amorphous Ga₀.₈Hf₀.₂O₁.₆ and monolayer WSe₂, with two interfaces", "formula": "Ga44Hf11W12H8O92Se24", "method": "A stack is periodic, with one perfect trigonal prismatic sheet of 12 formula units between the two faces of a film of the insulator. The film was melted and quenched alone by the learned potential PET-MAD, with every mass set to 25 u, and four hydrogens on each face, which extra anions balance (two H₂O in an oxide). Restraints kept it within 21 Å, the anions apart, and each hydrogen on an anion near its face. That potential, with D3's dispersion, laid the sheet on the film and set the stack's height. Then r²SCAN+rVV10 relaxed its atoms for up to about eight steps at Γ, and r²SCAN at one other k-point lined up the sheet and the film's middle by the potentials at their atoms. The insulator's edges are medians over 6 cells of the glass alone, which PET-MAD quenched and r²SCAN relaxed. They are from PBE0 with 1/ε∞ of exact exchange, in one snapshot of PET-MAD's zero-point and 300 K vibrations. The sheet is cut from the 2H crystal, as r²SCAN+rVV10 relaxes that. Its edges are the free sheet's in HSE06, each moved as spin–orbit coupling moves r²SCAN's. The code is our DFT code, but for the crystal, the spin–orbit shifts and the glass's ε∞, which are VASP's.", "check_against_measurements": {"summary": "This method failed its check, against 20 barriers for holes by photoemission on MoS₂ and WS₂ of one or more layers. A change of insulator was 1.31 eV off (root mean square), where 0.5 was allowed and predicting no change gives 1.28. The values were 1.0 eV off, and the worst, one each of TiO₂ and ZnO, 2.5 eV. Three changes of channel on silica were 0.95 eV off, against 0.57. Six conduction edges by internal photoemission were from 0.4 eV too low to 1.4 eV too high. These figures are from before hydrogen was tethered to the anions in the melt. The channel's gap, which the barrier for electrons subtracts, is unchecked, as are the density, the permittivity and the bonds.", "properties": {}}, "caveats": ["The barriers rest on the dipoles of the film's faces, which the potential and the assumed amount of hydrogen set, and the standard errors leave that out. The potential feels no long-range field, and nothing keeps a film unpolarised. So a stack's barriers are for the film's middle, between faces whose own can differ by 2 eV. An insulator that is grown on a sheet may meet it quite differently, and its screening of the sheet's gap isn't included.", "A stack has a gap if r²SCAN gives it over 0.3 eV at its one k-point. The others are averaged in, and the mean is unsound if they are the majority.", "By our own rule, a cell is partly crystallised if its cations' strongest Bragg peak is over half a perfect crystal's. Glassy ones have 0.15 to 0.4 of it, and some lie between.", "The hybrid's gaps of these glasses can miss those of real films by about 2 eV either way. Silica's is 9.9 eV against a measured 8.9 (Afanas'ev and Stesmans, 2000).", "The quick quench leaves defects in some films, such as molecules of water, or silicon with under four anions."], "this_stack": {"electron_barrier_ev": 0.674, "hole_barrier_ev": 2.639, "r2scan_gap_at_one_k_point_ev": 2.282}, "mean_of_all_stacks": {"electron_barrier_ev": -0.047, "hole_barrier_ev": 3.36, "percent_with_a_gap": 100.0}, "partly_crystallised": false, "strongest_bragg_peak_of_the_cations": 0.242, "closest_pair_across_without_hydrogen": {"atoms": "Se–O", "angstrom": 3.1}, "hydrogens_on_no_anion": 0, "oxygens_with_two_or_more_hydrogens": 2, "quench_ps": 15.0, "structure_from_learned_potential": {"lattice_angstrom": [[11.424, 0.0, 0.0], [-5.712, 9.894, 0.0], [0.0, 0.0, 26.713]], "sites_fractional": [["W", 0.1616, 0.6342, 0.0587], ["Se", 0.8289, 0.3022, 0.9967], ["Se", 0.8288, 0.2995, 0.1203], ["W", 0.3283, 0.9677, 0.0589], ["Se", 0.9949, 0.6349, 0.9968], ["Se", 0.9961, 0.6348, 0.1216], ["W", 0.1626, 0.1347, 0.0595], ["Se", 0.8283, 0.801, 0.9974], ["Se", 0.8289, 0.802, 0.1218], ["W", 0.3286, 0.4678, 0.0593], ["Se", 0.9958, 0.1327, 0.9973], ["Se", 0.9949, 0.1348, 0.1214], ["W", 0.495, 0.8009, 0.0588], ["Se", 0.1627, 0.4678, 0.9964], ["Se", 0.1612, 0.4678, 0.1212], ["W", 0.4936, 0.3007, 0.0597], ["Se", 0.1619, 0.9682, 0.9969], ["Se", 0.1627, 0.9678, 0.1215], ["W", 0.6616, 0.6354, 0.0601], ["Se", 0.3286, 0.301, 0.9972], ["Se", 0.3282, 0.3018, 0.122], ["W", 0.8279, 0.9676, 0.0592], ["Se", 0.4956, 0.6339, 0.997], ["Se", 0.4944, 0.6351, 0.1218], ["W", 0.662, 0.1341, 0.0584], ["Se", 0.3285, 0.8013, 0.9964], ["Se", 0.328, 0.8005, 0.1206], ["W", 0.8305, 0.4683, 0.0597], ["Se", 0.4945, 0.135, 0.9968], ["Se", 0.4959, 0.1345, 0.1207], ["W", 0.9955, 0.8014, 0.0593], ["Se", 0.6619, 0.467, 0.9992], ["Se", 0.6626, 0.4679, 0.1219], ["W", 0.9958, 0.301, 0.0586], ["Se", 0.662, 0.9675, 0.9963], ["Se", 0.6609, 0.9679, 0.1211], ["O", 0.4035, 0.9925, 0.6411], ["O", 0.7702, 0.7809, 0.4597], ["Ga", 0.8613, 0.5407, 0.7719], ["Ga", 0.7471, 0.5023, 0.363], ["O", 0.4009, 0.0534, 0.816], ["O", 0.6992, 0.6285, 0.3774], ["Ga", 0.0462, 0.3417, 0.3374], ["Ga", 0.164, 0.5939, 0.8098], ["Ga", 0.9517, 0.3166, 0.8262], ["Ga", 0.5191, 0.3912, 0.5742], ["Ga", 0.3071, 0.1527, 0.8328], ["O", 0.6606, 0.9803, 0.478], ["O", 0.6587, 0.3989, 0.3085], ["Ga", 0.2159, 0.8859, 0.6611], ["O", 0.4599, 0.7893, 0.4257], ["O", 0.4581, 0.6296, 0.6417], ["O", 0.434, 0.5132, 0.8424], ["O", 0.9459, 0.0824, 0.4372], ["O", 0.0906, 0.1335, 0.5611], ["O", 0.0086, 0.787, 0.5236], ["O", 0.5232, 0.8296, 0.8174], ["Ga", 0.9269, 0.1087, 0.5821], ["O", 0.9804, 0.4902, 0.799], ["Hf", 0.4847, 0.9853, 0.4585], ["O", 0.8401, 0.5493, 0.4738], ["O", 0.1549, 0.1206, 0.361], ["O", 0.5436, 0.7202, 0.5377], ["Ga", 0.772, 0.9391, 0.4449], ["Hf", 0.0385, 0.2987, 0.6819], ["Ga", 0.7989, 0.285, 0.5948], ["O", 0.2734, 0.2474, 0.4714], ["O", 0.7018, 0.5947, 0.8937], ["Ga", 0.8575, 0.5849, 0.5418], ["O", 0.1796, 0.5133, 0.6786], ["O", 0.3664, 0.4206, 0.5653], ["O", 0.138, 0.2147, 0.7055], ["O", 0.9172, 0.1038, 0.6504], ["Ga", 0.2765, 0.7052, 0.4162], ["O", 0.5511, 0.1822, 0.4806], ["O", 0.3003, 0.88, 0.4131], ["O", 0.5776, 0.4428, 0.6424], ["O", 0.9346, 0.9497, 0.7507], ["Ga", 0.8457, 0.8234, 0.8017], ["O", 0.4733, 0.5415, 0.4507], ["O", 0.007, 0.5591, 0.561], ["O", 0.1372, 0.009, 0.8103], ["O", 0.1772, 0.6692, 0.4748], ["Ga", 0.7002, 0.0713, 0.3459], ["O", 0.8601, 0.6855, 0.5973], ["O", 0.1438, 0.4376, 0.8421], ["Ga", 0.0951, 0.5631, 0.6241], ["Ga", 0.2581, 0.3654, 0.8405], ["O", 0.2382, 0.899, 0.7313], ["Hf", 0.3576, 0.8805, 0.2849], ["Ga", 0.9946, 0.0954, 0.8659], ["O", 0.1336, 0.332, 0.3984], ["O", 0.6681, 0.1855, 0.3075], ["Hf", 0.7428, 0.3499, 0.4735], ["O", 0.1788, 0.3886, 0.2928], ["Ga", 0.3731, 0.0232, 0.5723], ["O", 0.3835, 0.9641, 0.2189], ["O", 0.8331, 0.4061, 0.2197], ["O", 0.9237, 0.6257, 0.3724], ["O", 0.2695, 0.2627, 0.7896], ["O", 0.2428, 0.5979, 0.5761], ["Hf", 0.5715, 0.0077, 0.6757], ["O", 0.4157, 0.2085, 0.5561], ["O", 0.569, 0.0564, 0.7526], ["O", 0.3665, 0.0521, 0.3203], ["O", 0.9079, 0.2781, 0.7312], ["Ga", 0.3114, 0.5609, 0.2991], ["O", 0.7953, 0.1431, 0.5598], ["Hf", 0.9951, 0.8916, 0.579], ["O", 0.9535, 0.4373, 0.3186], ["Ga", 0.8797, 0.7558, 0.406], ["Ga", 0.0976, 0.1225, 0.7635], ["Ga", 0.8959, 0.6929, 0.665], ["O", 0.3589, 0.1291, 0.4105], ["O", 0.8345, 0.9264, 0.562], ["Hf", 0.3921, 0.8834, 0.7748], ["Ga", 0.4954, 0.6567, 0.7948], ["Ga", 0.1444, 0.8197, 0.4804], ["O", 0.9889, 0.8893, 0.6574], ["O", 0.9505, 0.8874, 0.3554], ["O", 0.1927, 0.9452, 0.5978], ["O", 0.4233, 0.8238, 0.7054], ["O", 0.3, 0.9803, 0.501], ["Ga", 0.8537, 0.9323, 0.6877], ["Ga", 0.5798, 0.5962, 0.6751], ["O", 0.1643, 0.8049, 0.3186], ["O", 0.932, 0.2165, 0.8907], ["O", 0.6433, 0.5288, 0.5345], ["Ga", 0.0601, 0.6228, 0.3379], ["Ga", 0.7848, 0.3537, 0.2832], ["O", 0.5846, 0.0883, 0.3944], ["O", 0.9735, 0.3673, 0.6211], ["Ga", 0.5887, 0.4877, 0.8358], ["O", 0.5334, 0.9106, 0.3163], ["O", 0.3203, 0.6543, 0.7739], ["Ga", 0.6124, 0.6381, 0.4926], ["Ga", 0.1228, 0.5335, 0.5219], ["O", 0.6791, 0.2245, 0.65], ["O", 0.9715, 0.1632, 0.802], ["Hf", 0.1931, 0.9606, 0.3698], ["Ga", 0.4017, 0.5966, 0.5775], ["Ga", 0.6594, 0.3623, 0.6803], ["O", 0.8789, 0.3092, 0.4515], ["O", 0.4126, 0.4848, 0.251], ["Ga", 0.0087, 0.2667, 0.4503], ["O", 0.2086, 0.7735, 0.82], ["O", 0.9005, 0.159, 0.3387], ["Ga", 0.3788, 0.1671, 0.4824], ["O", 0.1815, 0.203, 0.8805], ["O", 0.065, 0.853, 0.4276], ["Ga", 0.9678, 0.052, 0.3661], ["Hf", 0.6414, 0.9258, 0.5537], ["O", 0.3073, 0.6952, 0.2665], ["O", 0.7609, 0.2097, 0.8148], ["O", 0.7521, 0.7309, 0.6863], ["Ga", 0.2645, 0.2677, 0.4002], ["O", 0.4614, 0.6249, 0.3424], ["Hf", 0.5864, 0.2234, 0.7976], ["O", 0.5588, 0.285, 0.7345], ["Ga", 0.355, 0.6333, 0.6995], ["O", 0.6223, 0.9211, 0.6258], ["O", 0.4732, 0.5823, 0.731], ["Ga", 0.7915, 0.1161, 0.7619], ["O", 0.1142, 0.3682, 0.5062], ["O", 0.7445, 0.3746, 0.5531], ["O", 0.4262, 0.3563, 0.3649], ["O", 0.7246, 0.9752, 0.7185], ["O", 0.9393, 0.7258, 0.7852], ["O", 0.7136, 0.4411, 0.8106], ["O", 0.6612, 0.3587, 0.4062], ["O", 0.4849, 0.96, 0.5413], ["O", 0.4869, 0.2944, 0.8481], ["O", 0.8732, 0.9156, 0.8616], ["O", 0.0795, 0.7001, 0.6587], ["O", 0.8208, 0.5236, 0.7025], ["O", 0.7194, 0.9266, 0.3772], ["O", 0.6699, 0.6766, 0.8062], ["Ga", 0.54, 0.7988, 0.3645], ["O", 0.1935, 0.5934, 0.3642], ["Hf", 0.5218, 0.2116, 0.3573], ["Ga", 0.2177, 0.291, 0.5307], ["Ga", 0.121, 0.8523, 0.7858], ["Ga", 0.5148, 0.5321, 0.3871], ["H", 0.3335, 0.3951, 0.2545], ["H", 0.4839, 0.4811, 0.2693], ["H", 0.4032, 0.0563, 0.2188], ["H", 0.9267, 0.4323, 0.2156], ["H", 0.7267, 0.6895, 0.8931], ["H", 0.6083, 0.8874, 0.8338], ["H", 0.6881, 0.5609, 0.9281], ["H", 0.9886, 0.2722, 0.9177]]}, "structure_after_r2scan": {"lattice_angstrom": [[11.424, 0.0, 0.0], [-5.712, 9.894, 0.0], [0.0, 0.0, 26.713]], "sites_fractional": [["W", 0.1721, 0.6034, 0.0566], ["Se", 0.837, 0.2707, 0.9947], ["Se", 0.8387, 0.2683, 0.1193], ["W", 0.3381, 0.9358, 0.0566], ["Se", 0.0046, 0.6028, 0.9944], ["Se", 0.0064, 0.6037, 0.1198], ["W", 0.172, 0.1029, 0.0564], ["Se", 0.8388, 0.7705, 0.995], ["Se", 0.8385, 0.7701, 0.1197], ["W", 0.3383, 0.4357, 0.0567], ["Se", 0.0044, 0.1013, 0.9942], ["Se", 0.0052, 0.1032, 0.119], ["W", 0.5043, 0.7696, 0.0567], ["Se", 0.1721, 0.4365, 0.994], ["Se", 0.1713, 0.4359, 0.119], ["W", 0.5036, 0.269, 0.0568], ["Se", 0.1715, 0.9358, 0.994], ["Se", 0.1724, 0.9367, 0.1193], ["W", 0.6713, 0.6034, 0.0574], ["Se", 0.3384, 0.2695, 0.9938], ["Se", 0.3377, 0.2692, 0.1194], ["W", 0.8376, 0.9363, 0.0569], ["Se", 0.5048, 0.603, 0.9944], ["Se", 0.504, 0.603, 0.1195], ["W", 0.6716, 0.103, 0.0566], ["Se", 0.3383, 0.7696, 0.9939], ["Se", 0.338, 0.7698, 0.1195], ["W", 0.8394, 0.4366, 0.0577], ["Se", 0.5045, 0.1028, 0.994], ["Se", 0.5052, 0.1032, 0.1187], ["W", 0.0054, 0.7698, 0.0571], ["Se", 0.672, 0.4352, 0.9959], ["Se", 0.671, 0.4358, 0.1198], ["W", 0.0045, 0.2691, 0.0563], ["Se", 0.6714, 0.9363, 0.994], ["Se", 0.6709, 0.9362, 0.1194], ["O", 0.4024, 0.9995, 0.6413], ["O", 0.7665, 0.7871, 0.4607], ["Ga", 0.8609, 0.5491, 0.7718], ["Ga", 0.7416, 0.509, 0.362], ["O", 0.3992, 0.0624, 0.8159], ["O", 0.6945, 0.6345, 0.3784], ["Ga", 0.0433, 0.3509, 0.3392], ["Ga", 0.1626, 0.6022, 0.8101], ["Ga", 0.9513, 0.3247, 0.8268], ["Ga", 0.5162, 0.3986, 0.5749], ["Ga", 0.3054, 0.1613, 0.8324], ["O", 0.6576, 0.9883, 0.4787], ["O", 0.6541, 0.4051, 0.3076], ["Ga", 0.2163, 0.8941, 0.6613], ["O", 0.457, 0.7961, 0.4269], ["O", 0.4554, 0.6382, 0.6422], ["O", 0.4331, 0.5212, 0.8423], ["O", 0.9422, 0.0902, 0.4391], ["O", 0.0883, 0.1419, 0.562], ["O", 0.0047, 0.7982, 0.5242], ["O", 0.5214, 0.8377, 0.818], ["Ga", 0.9238, 0.1178, 0.5825], ["O", 0.9791, 0.4986, 0.7996], ["Hf", 0.4821, 0.9931, 0.4588], ["O", 0.8359, 0.5602, 0.4738], ["O", 0.1517, 0.1259, 0.3634], ["O", 0.5401, 0.7285, 0.5384], ["Ga", 0.7687, 0.9456, 0.4462], ["Hf", 0.0351, 0.3083, 0.682], ["Ga", 0.7958, 0.2938, 0.5947], ["O", 0.2694, 0.253, 0.4721], ["O", 0.6975, 0.5904, 0.8946], ["Ga", 0.8531, 0.594, 0.5423], ["O", 0.177, 0.5227, 0.6791], ["O", 0.3639, 0.4284, 0.5658], ["O", 0.1357, 0.2261, 0.7056], ["O", 0.9142, 0.1132, 0.6508], ["Ga", 0.2733, 0.7119, 0.417], ["O", 0.5502, 0.1913, 0.481], ["O", 0.3, 0.8872, 0.4126], ["O", 0.5752, 0.451, 0.6428], ["O", 0.9315, 0.9587, 0.751], ["Ga", 0.8443, 0.8316, 0.8021], ["O", 0.4695, 0.5455, 0.4525], ["O", 0.0046, 0.5705, 0.5614], ["O", 0.1361, 0.0179, 0.8094], ["O", 0.1758, 0.6784, 0.4762], ["Ga", 0.6973, 0.0776, 0.3468], ["O", 0.8582, 0.6946, 0.5981], ["O", 0.1439, 0.446, 0.8414], ["Ga", 0.0917, 0.5722, 0.6246], ["Ga", 0.2582, 0.374, 0.8403], ["O", 0.2368, 0.9067, 0.7313], ["Hf", 0.3533, 0.8857, 0.2857], ["Ga", 0.9957, 0.1034, 0.8662], ["O", 0.1304, 0.3388, 0.4], ["O", 0.6657, 0.1926, 0.3087], ["Hf", 0.7408, 0.3602, 0.4732], ["O", 0.1771, 0.3922, 0.2956], ["Ga", 0.3705, 0.0316, 0.5727], ["O", 0.3722, 0.9599, 0.2184], ["O", 0.8254, 0.402, 0.2184], ["O", 0.9177, 0.6313, 0.3717], ["O", 0.2679, 0.2714, 0.789], ["O", 0.2391, 0.6047, 0.5768], ["Hf", 0.5716, 0.0177, 0.6762], ["O", 0.4131, 0.2164, 0.5564], ["O", 0.5679, 0.0652, 0.753], ["O", 0.3638, 0.0572, 0.3211], ["O", 0.9041, 0.2856, 0.7312], ["Ga", 0.3101, 0.5644, 0.2995], ["O", 0.7929, 0.1526, 0.5598], ["Hf", 0.9929, 0.9023, 0.5799], ["O", 0.9501, 0.4439, 0.318], ["Ga", 0.8759, 0.7591, 0.4077], ["Ga", 0.0958, 0.1315, 0.7629], ["Ga", 0.8927, 0.7023, 0.6656], ["O", 0.3582, 0.1351, 0.4113], ["O", 0.8321, 0.9361, 0.5617], ["Hf", 0.3909, 0.892, 0.7751], ["Ga", 0.4947, 0.6656, 0.7955], ["Ga", 0.1405, 0.826, 0.4823], ["O", 0.9836, 0.8989, 0.6577], ["O", 0.9454, 0.8935, 0.3576], ["O", 0.1907, 0.9541, 0.5986], ["O", 0.4233, 0.8332, 0.7058], ["O", 0.2979, 0.9874, 0.5013], ["Ga", 0.8495, 0.9398, 0.6881], ["Ga", 0.5764, 0.6035, 0.6756], ["O", 0.1604, 0.8101, 0.3198], ["O", 0.9389, 0.2279, 0.8913], ["O", 0.6407, 0.5382, 0.536], ["Ga", 0.0557, 0.6286, 0.3386], ["Ga", 0.7806, 0.3591, 0.2826], ["O", 0.5831, 0.0959, 0.3953], ["O", 0.97, 0.3768, 0.6211], ["Ga", 0.5871, 0.4951, 0.8355], ["O", 0.5299, 0.9175, 0.3176], ["O", 0.3188, 0.663, 0.774], ["Ga", 0.6096, 0.6461, 0.4936], ["Ga", 0.119, 0.5412, 0.5227], ["O", 0.6762, 0.2329, 0.65], ["O", 0.9699, 0.1714, 0.8023], ["Hf", 0.1914, 0.9663, 0.371], ["Ga", 0.3983, 0.604, 0.5781], ["Ga", 0.6564, 0.3705, 0.6807], ["O", 0.8794, 0.3223, 0.4515], ["O", 0.4125, 0.4919, 0.2531], ["Ga", 0.0052, 0.2741, 0.4518], ["O", 0.207, 0.7817, 0.8197], ["O", 0.8986, 0.1671, 0.3406], ["Ga", 0.3771, 0.1747, 0.4827], ["O", 0.1835, 0.2109, 0.8799], ["O", 0.0628, 0.8546, 0.4279], ["Ga", 0.9647, 0.0588, 0.368], ["Hf", 0.6384, 0.9337, 0.5545], ["O", 0.3028, 0.6993, 0.2692], ["O", 0.7604, 0.2178, 0.8156], ["O", 0.7483, 0.7382, 0.6873], ["Ga", 0.2608, 0.2756, 0.401], ["O", 0.4569, 0.6309, 0.3442], ["Hf", 0.586, 0.2323, 0.798], ["O", 0.5557, 0.2916, 0.7347], ["Ga", 0.3529, 0.642, 0.7002], ["O", 0.6244, 0.9319, 0.6267], ["O", 0.4719, 0.5912, 0.7317], ["Ga", 0.7914, 0.1238, 0.7629], ["O", 0.1103, 0.375, 0.5077], ["O", 0.7418, 0.3838, 0.5531], ["O", 0.4226, 0.3624, 0.3659], ["O", 0.7222, 0.9834, 0.7192], ["O", 0.9378, 0.7342, 0.7848], ["O", 0.7123, 0.449, 0.8099], ["O", 0.6592, 0.3664, 0.4059], ["O", 0.4827, 0.9686, 0.5426], ["O", 0.4856, 0.3026, 0.8475], ["O", 0.875, 0.9243, 0.8618], ["O", 0.0774, 0.7096, 0.6591], ["O", 0.8186, 0.5316, 0.7026], ["O", 0.7163, 0.9335, 0.3784], ["O", 0.6692, 0.6847, 0.807], ["Ga", 0.5368, 0.8057, 0.3656], ["O", 0.1846, 0.5958, 0.3666], ["Hf", 0.519, 0.2179, 0.3575], ["Ga", 0.2156, 0.2985, 0.5312], ["Ga", 0.1196, 0.8608, 0.7858], ["Ga", 0.5107, 0.5379, 0.3885], ["H", 0.3406, 0.3986, 0.2574], ["H", 0.4918, 0.4971, 0.2685], ["H", 0.4007, 0.054, 0.2146], ["H", 0.9209, 0.4354, 0.2145], ["H", 0.7253, 0.6853, 0.8987], ["H", 0.6031, 0.8948, 0.8364], ["H", 0.6914, 0.5477, 0.9269], ["H", 0.0016, 0.287, 0.9164]]}, "definitions": "The barrier for holes is the channel's valence edge less the insulator's, and that for electrons is the insulator's conduction edge less the channel's. By our own rule, the glass's valence edge passes over one filled level for every 20 anions, which in oxides usually puts it 0.2 to 0.7 eV under the highest, and with nitrogen can put it further. Its conduction edge passes over up to as many empty levels that are spread over fewer than ten atoms.", "run_times": ["r²SCAN and HSE06 on the channel in our DFT code, 2 runs (3 to 12 atoms): 24 to 45 s each on 16 vCPUs (AMD EPYC, Intel Xeon).", "melt, quench and vibrations of the glass with PET-MAD, 6 runs (117 atoms): 2,492 to 3,789 s each on 4 vCPUs (AMD EPYC).", "r²SCAN relaxation of the glass in our DFT code, 6 runs (117 atoms): 137 to 521 s each on 16 vCPUs (AMD EPYC, Intel Xeon).", "levels of the glass in our DFT code, once with HSE06 and twice with dielectric-dependent PBE0, 6 runs (117 atoms): 489 to 868 s each on 16 vCPUs (AMD EPYC).", "melt and quench of the film with PET-MAD, 16 runs (155 atoms): 986 to 3,348 s each on 4 vCPUs (AMD EPYC, Intel Xeon).", "relaxation of the sheet on the film with PET-MAD and D3, 16 runs (191 atoms): 462 to 905 s each on 4 vCPUs (AMD EPYC, Intel Xeon).", "r²SCAN+rVV10 relaxation of the stack in our DFT code, 16 runs (191 atoms): 114 to 314 s each on 16 vCPUs (AMD EPYC, Intel Xeon)."]}